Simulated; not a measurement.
{"formula": "Cs5P5Se12", "space_group": "P-4", "property": "relaxed structure and ground state", "method": {"name": "B3LYP", "program": "dft", "in_general": "The crystal is relaxed with density functional theory in a plane-wave PAW code, using B3LYP, a hybrid functional that was fitted to molecules, with a fifth of exact exchange, with spin. DFT starts from a learned potential's guess (PET-MAD or PET-OMat) where that lies near the starting structure, and from the starting structure too where the guess goes far. A few collinear magnetic orders are tried wherever a moment survives, and the relaxation keeps the starting symmetry unless such an order lowers it. All this is at 0 K, for perfectly ordered crystals, without zero-point energy, spin–orbit coupling, a Hubbard U or long-range dispersion forces. Here r²SCAN relaxes each crystal first and searches its magnetic orders. B3LYP then relaxes it again on a coarser k-mesh, and its energy is corrected to the usual mesh by the change that r²SCAN shows between the two. In HSE06, where we tested it, that leaves an error of about 2 meV per atom in an insulator, and up to 20 in a metal. Where both functionals give a crystal no moments and a gap of over 0.15 eV, and r²SCAN shows that the coarser mesh displaces its structure, that is corrected in the same way."}, "structure": {"cell": {"a": 14.736, "c": 7.932}, "sites": [["Cs", "2e", 0, 0, 0.2483], ["Cs", "4h", 0.0319, 0.3175, 0.2539], ["Cs", "4h", 0.3024, 0.343, 0.7218], ["P", "2g", 0, 0.5, 0.7449], ["P", "4h", 0.11, 0.7398, 0.7451], ["P", "4h", 0.1962, 0.6081, 0.7299], ["Se", "4h", 0.0303, 0.3186, 0.74], ["Se", "4h", 0.1215, 0.5199, 0.9306], ["Se", "4h", 0.1427, 0.8202, 0.521], ["Se", "4h", 0.1412, 0.81, 0.9804], ["Se", "4h", 0.1731, 0.5444, 0.4866], ["Se", "4h", 0.3344, 0.6254, 0.8073]], "relaxed_in": "B3LYP", "starting_structure": "a measured one from the Crystallography Open Database", "before_relaxation": {"space_group": "P-4", "cell": {"a": 13.968, "c": 7.546}, "sites": [["Cs", "2e", 0, 0, 0.2477], ["Cs", "4h", 0.0355, 0.324, 0.2544], ["Cs", "4h", 0.3124, 0.3453, 0.7288], ["P", "2g", 0, 0.5, 0.754], ["P", "4h", 0.1125, 0.7436, 0.7463], ["P", "4h", 0.1994, 0.6076, 0.7322], ["Se", "4h", 0.0355, 0.3129, 0.7479], ["Se", "4h", 0.1275, 0.5222, 0.9526], ["Se", "4h", 0.1473, 0.822, 0.5089], ["Se", "4h", 0.1492, 0.8144, 0.991], ["Se", "4h", 0.1651, 0.5356, 0.4867], ["Se", "4h", 0.3466, 0.6302, 0.7868]]}}, "values": {"volume_Å3_per_atom": 39.15, "density_g_per_cm3": 3.41, "formation_energy_eV_per_atom": -0.697, "band_gap_eV": 2.72, "least_direct_gap_eV": 2.84, "magnetic_order": "none"}, "measured": ["Measured at 292 K: a = 13.968 Å and c = 7.546 Å (Chung et al., Chemical Communications, 2007; COD 7102351). The relaxed volume is 17.0% larger. In the measured cell, the relaxed fractional coordinates put every atom within 0.24 Å of its measured place."], "notes_on_the_results": {"notes": ["Relaxed Cs₅P₅Se₁₂: space group P-4, 44 atoms in the primitive cell, 39.15 Å³ per atom, 3.41 g/cm³", "Neighbours: Cs1 has 8 Se at 3.85 to 4.09 Å and 2 Cs at 3.94 and 3.99 Å [distorted CsSe₈ cube; 2 more Se at 4.72 Å]. Cs2 has 10 Se at 3.82 to 4.35 Å [1 more Se at 5.08 Å]. Cs3 has 9 Se at 3.76 to 4.33 Å [1 more Se at 5.01 Å]. P1 has 4 Se (2 at 2.34 and 2 at 2.71 Å, the nearest two 102° apart). P2 and P3 have 3 Se at 2.14 to 2.33 Å and 1 P at 2.32 Å. Se1 has 2 P at 2.24 and 2.71 Å (103° apart) and 3 Cs (1 at 3.86, 1 at 4.03 and 1 at 4.08 Å). Se2 has 2 P at 2.33 and 2.34 Å (90° apart) and 3 Cs (1 at 4.08, 1 at 4.15 and 1 at 4.18 Å). Se3 and Se4 have 1 P at 2.18 to 2.19 Å and 5 Cs at 3.82 to 4.14 Å. Se5 has 1 P at 2.17 Å and 4 Cs at 3.76 to 4.35 Å. Se6 has 1 P at 2.14 Å and 3 Cs (1 at 3.89, 1 at 4.24 and 1 at 4.33 Å). The shortest Cs–P distance is 4.16 Å.", "Formation energy: −0.697 eV per atom, from bcc Cs (space group Im-3m), black P (space group Cmce; measured enthalpies usually start from red P or else from white P, which lies higher) and trigonal Se (space group P3_121).", "Magnetism: no moments.", "r²SCAN had relaxed the crystal to 34.85 Å³ per atom.", "Band gap (B3LYP): 2.72 eV, indirect, from Γ to M. The least direct gap is 2.84 eV, at M. On this structure r²SCAN's gap is 1.84 eV, and its least direct gap is 1.94 eV."]}, "run_times": {"this_calculation": ["The learned potential PET-MAD, first guess at the structure, which DFT may not use (44 atoms): 14 s on 4 vCPUs (AMD EPYC).", "r²SCAN single point, 3 runs (44 atoms): from 24 s (8 k-points, spin-polarised) to 40 s (24 k-points) on 16 vCPUs (AMD EPYC), summing to 1.7 min.", "r²SCAN single point (44 atoms, 4 k-points): 55 s on 4 vCPUs (Intel Xeon).", "r²SCAN relaxation (44 atoms, 8 k-points, 7 steps): 72 s on 16 vCPUs (AMD EPYC).", "B3LYP relaxation (44 atoms, 4 k-points, 8 steps): 4.7 min on 32 vCPUs (AMD EPYC).", "r²SCAN single point with band energies, 2 runs (44 atoms, 8 k-points): 24 s (bands at 6 k-points) and 46 s (bands at 11 k-points) on 16 vCPUs.", "B3LYP single point with band energies (44 atoms, 4 k-points, bands at 1 k-point): 64 s on 32 vCPUs (AMD EPYC).", "Together these used 4.2 vCPU-hours."]}}